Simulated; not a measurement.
{"formula": "Bi4(BO3)4(O2)", "space_group": "P-1", "property": "Bader charges", "method": {"name": "r²SCAN, with Bader's analysis of the density", "program": "our DFT code", "known_error": "In our tests on over 100 crystals, our DFT code's and VASP's mean charges of an element differed by 0.01 e in the median, and by about 0.3 e at most, in perchlorates, where our DFT code's match a calculation with all the electrons."}, "notes": ["Sites are numbered by element in the order of the structure's list, and are given only where an element's atoms differ by 0.05 e or more.", "A Bader charge is not an oxidation state: in a salt it's usually smaller, and in an alloy it also counts how the atoms share the space.", "Our own script averages the atoms' charges, and gives any maximum of the density on a bond between two like atoms of a non-metal or metalloid to those atoms.", "The values leave out spin–orbit coupling.", "The remaining notes are on the crystal's structure and ground state.", "Where the moments lie on non-metals, the gap in r²SCAN can be far narrower than a hybrid functional's.", "r²SCAN can choose the wrong magnetic order, or give one to a crystal that really has none."], "caution": "The crystal's structure or ground state is in some doubt; see the notes after the results.", "structure": {"cell": {"a": 6.425, "b": 6.504, "c": 7.984, "alpha": 109.87, "beta": 110.45, "gamma": 91.13}, "sites": [["Bi", "2i", 0.2025, 0.3381, 0.2056], ["Bi", "2i", 0.2669, 0.2101, 0.6365], ["B", "2i", 0.1717, 0.6605, 0.6276], ["B", "2i", 0.1889, 0.8373, 0.2364], ["O", "2i", 0.0307, 0.2046, 0.8837], ["O", "2i", 0.0999, 0.8158, 0.5477], ["O", "2i", 0.1173, 0.6303, 0.7713], ["O", "2i", 0.2936, 0.0523, 0.3616], ["O", "2i", 0.3022, 0.5113, 0.5599], ["O", "2i", 0.3231, 0.6743, 0.2351], ["O", "2i", 0.4827, 0.0103, 0.0721]], "relaxed_in": "r²SCAN", "starting_structure": "a calculated one from the Alexandria database"}, "values": {"mean_charges_e": {"Bi": 2.06, "B": 2.41, "O": -1.28}, "charges_of_unlike_sites_e": {"O1": -1.52, "O2": -1.5, "O3": -1.45, "O4": -1.46, "O5": -1.46, "O6": -1.47, "O7": -0.06}, "mean_basin_volumes_Å3": {"Bi": 19.2, "B": 1.5, "O": 14.7}}, "ground_state": {"method": "r²SCAN", "program": "our DFT code", "energy_above_hull_meV_per_atom": 68, "magnetic_order": "ferromagnetic", "kind_of_order_is_decided_in_this_method": false}, "notes_on_the_results": {"notes": ["The remaining notes are on the crystal's structure and ground state.", "The magnetic order is undecided, since the lowest states are too close to rank with confidence.", "The gap depends on the order: in r²SCAN and on the same k-points, another state, with opposed spins and no net moment, has a gap that is 0.14 eV wider."]}, "run_times": {"this_property": ["Our DFT code, r²SCAN single point with Bader charges (22 atoms, 150 k-points, spin-polarised): 48 s on 16 vCPUs (AMD EPYC)."]}}